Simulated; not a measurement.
{"formula": "SrCo2Si2", "space_group": "Cmcm", "property": "orbital make-up of the electronic states", "method": {"name": "r²SCAN, with Löwdin's projections of the states", "program": "our DFT code", "known_error": "In our tests on 61 crystals, our DFT code and VASP agreed within 0.05 eV on a centre and 1 point on a share nine times in ten, but another choice of orbitals often changes a share by 10 to 60% of itself, and typically moves a centre by 0.1 eV, or by 0.3 for an early metal's d and 0.7 for a metal's p."}, "notes": ["Our DFT code projects the states on free atoms' orbitals, made orthogonal by Löwdin's method, and our own script averages over energy, so counts and shares are approximate.", "A shell's centre is the mean energy of the middle 80% of its filled states, over all its element's atoms, and its marks are the means around their 10% and 90% points. Its count includes its share of the bonds, so a formally empty shell has one too.", "Energies are from the Fermi level, and states are counted down to −12 eV, or −17 for Si 3p. A shell may have gaps between its marks, so its centre is a mean and needn't be a level. Weight in a distant band can pull a mark far out, and the centre too.", "Densities of states are of both spins, and are converged to about 5%, except beside narrow peaks and in dips. Those at the Fermi level are averaged over about 0.1 eV, so beside a steep edge they take in its tail.", "The rest of the states lies in shells that aren't named, such as most elements' outer s, or in no orbital, as between the atoms. Most metals' empty p shells aren't projected on, so their neighbours' counts and shares take in part of that weight.", "The empty d shell of Sr is projected on for the shares, and not for the counts.", "The d shell of Sr is wide enough to take in part of the neighbours' states, so its weight at the Fermi level can be too high.", "The remaining notes are on the crystal's structure and ground state.", "r²SCAN puts the magnetic metals Cr, Fe and Co too low in energy beside many of their compounds, so one that has been made can seem unstable, most of all where that element is among its competing phases."], "caution": "The crystal's structure or ground state is in some doubt; see the notes after the results.", "structure": {"cell": {"a": 6.564, "b": 5.33, "c": 10.484}, "sites": [["Sr", "4c", 0, 0.2086, 0.25], ["Co", "8e", 0.2124, 0, 0], ["Si", "8f", 0, 0.3033, 0.5578]], "relaxed_in": "r²SCAN", "starting_structure": "a calculated one from the Alexandria database"}, "values": {"filled_shells": {"Co 3d": {"electrons_per_atom": 8.1, "centre_eV": -1.66, "lower_mark_eV": -3.5, "upper_mark_eV": -0.5}, "Si 3p": {"electrons_per_atom": 3.2, "centre_eV": -3.2, "lower_mark_eV": -6.1, "upper_mark_eV": -1.0}}, "states_at_the_fermi_level_per_eV_per_atom": 0.087, "mean_states_per_eV_per_atom_in_ranges_from_the_fermi_level": {"−1.5 to 0 eV": 1.28, "−0.3 to 0 eV": 0.79, "0 to 0.3 eV": 0.18, "0 to 1.5 eV": 0.41}, "shares_at_the_fermi_level_percent": {"Co 3d": 61, "Si 3p": 22, "Sr 4d": 9, "the rest": 9}, "states_at_the_fermi_level_per_eV_per_atom_of_its_element": {"Sr 4d": 0.038, "Co 3d": 0.13, "Si 3p": 0.048}}, "ground_state": {"method": "r²SCAN", "program": "our DFT code", "energy_above_hull_meV_per_atom": 75, "magnetic_order": "antiferromagnetic"}, "notes_on_the_results": {"notes": ["Within 1.5 eV of the Fermi level the density of states, per eV and atom and averaged over about 0.1 eV, is highest (2.30) at −1.00 eV. It stays above half of that from −1.23 to −0.83 eV. Within 1.5 eV of the Fermi level it is lowest (0.068) at +0.05 eV.", "The remaining notes are on the crystal's structure and ground state.", "The crystal lies 75 meV per atom above another structure of this formula, one from the Materials Project in space group I4/mmm.", "DFT often gives a metal weak moments that the real one lacks, so this one's may not be real."]}, "run_times": {"this_property": ["Our DFT code, r²SCAN single point with density of states, 2 runs (10 atoms, 324 k-points, 1,792-point k-mesh for the density of states, spin-polarised): 1.8 to 2.2 min each on 16 vCPUs (Intel Xeon).", "Of these, the runs added for the analysis of the shells (methods run: r²SCAN) used 35 vCPU-minutes.", "Of these, the runs added for the analysis of the Fermi level (methods run: r²SCAN) used 28 vCPU-minutes.", "A calculation may also rest on runs that weren't added for it."]}}